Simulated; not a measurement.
{"formula": "KCo2PdBr8", "space_group": "P-1", "property": "refractive index and optical absorption", "method": {"name": "r²SCAN+U+rVV10 by independent particles, moved to HSE06's gap, without excitons, local fields, phonons or spin–orbit coupling", "program": "dft", "known_error": "We have no test on magnets, and in our tests on 54 other crystals with direct gaps over 1.2 eV, it missed the refractive index measured below the gap by 3% on average."}, "notes": ["HSE06 can hold up moments and open a false gap in a compound that is really a metal, as many with one d electron or a mixed valence are.", "The onsets share the error of HSE06's gap. In our tests on 44 magnetic insulators of 3d metals, HSE06 missed the measured gap, mostly an edge of absorption, by 0.7 eV on average, and was usually too wide.", "Coordinates of k are in the reciprocal axes of the conventional cell.", "The remaining notes are on the crystal's structure and ground state.", "r²SCAN+U+rVV10 can choose the wrong magnetic order, or give one to a crystal that really has none."], "caution": "Some of these results are doubtful; see the notes after them.", "values": {"refractive_index_at_long_wavelengths": 2.39, "electronic_permittivity": 5.69, "refractive_index_at_589_nm": 2.43, "refractive_index_at_589_nm_by_polarisation": {"nearly perpendicular to the ab plane": 2.27, "nearly perpendicular to the bc plane": 2.36, "at 10° from b": 2.65}, "birefringence_at_long_wavelengths": 0.156, "birefringence_at_589_nm": 0.381, "abbe_number": null, "onset_of_direct_absorption_at_1_per_μm_eV": 1.19, "onset_above_band_gap_eV": 0.15, "onset_of_direct_absorption_at_10_per_μm_eV": 1.71, "direct_absorption_at_589_nm_per_μm": 17, "efficiency_of_an_ideal_solar_cell_0.5_μm_thick_by_direct_absorption_percent": 27.3}, "structure": {"cell": {"a": 6.384, "b": 6.426, "c": 9.936, "alpha": 72.44, "beta": 74.82, "gamma": 62.12}, "sites": [["K", "1a", 0, 0, 0], ["Co", "2i", 0.2455, 0.2285, 0.2698], ["Pd", "1h", 0.5, 0.5, 0.5], ["Br", "2i", 0.1366, 0.7873, 0.6676], ["Br", "2i", 0.2183, 0.5739, 0.3401], ["Br", "2i", 0.3287, 0.3176, 0.0203], ["Br", "2i", 0.4198, 0.151, 0.653]], "relaxed_in": "r²SCAN+U+rVV10 (U = 2.3 eV on Co)", "starting_structure": "a calculated one from the Alexandria database"}, "ground_state": {"method": "r²SCAN+U+rVV10", "program": "dft", "energy_above_hull_meV_per_atom": 99, "magnetic_order": "ferrimagnetic", "kind_of_order_is_decided_in_this_method": false}, "notes_on_the_results": {"notes": ["Every transition is moved up by 0.70 eV, which makes the least direct gap 1.17 eV, as in HSE06. The band gap in HSE06 is 1.03 eV, and without phonons nothing is absorbed between the two.", "The transition across r²SCAN+U+rVV10's least direct gap, at a point near k = (0.32, 0.18, −0.19), is weak: its Kane energy 2|p|²/m is 0.03 eV, as a mean over polarisations. No transition at that point up to 3.0 eV higher has a mean Kane energy of 1 eV.", "The polarisations' onsets lie close together: their spread, from where one reaches 1 per μm to where all do, is 0.06 eV.", "Up to 8 eV, the mean ε₂, smoothed by 0.1 eV, has peaks of 3.9 at 2.0 eV and 4.2 at 2.7 eV.", "Light of 589 nm lies above the direct gap, so the index there is the real part of a complex one, which we haven't tested and which can change fast with the wavelength. The mean index doesn't rise from 656 nm to 486, where it is 2.70 and 2.43, so it has no Abbe number.", "Sunlight (AM1.5G) offers 46.5 mA/cm² above the band gap of 1.03 eV, of which a film 500 nm thick on a mirror, with no reflection at its front, absorbs 40.2 by direct transitions. With only the radiative loss of a perfect absorber with that gap, a film's efficiency would be 27.3%. That is as uncertain as the absorption near the edge.", "The shift exceeds the gap that it corrects, so the strength of the absorption near the edge is uncertain. Where that absorption is strong, the index is uncertain too, even at long wavelengths. In a magnet one shift for all transitions is crude, and those within an ion's own shell, which colour many such crystals, are missing.", "The remaining notes are on the crystal's structure and ground state.", "The crystal's relaxation began in space group R-3 with 12 atoms in the primitive cell, and didn't keep that symmetry.", "The magnetic order is undecided, since the states that were compared may fill their orbitals differently.", "The crystal has moments on Pd, which has no U, and in our tests on such compounds the gap in r²SCAN+U+rVV10 was typically a third of HSE06's."]}, "run_times": {"this_property": ["HSE06 single point with band energies (12 atoms, 24 k-points, bands at 8 k-points, spin-polarised): 55 s on 16 vCPUs (Intel Xeon).", "r²SCAN+U+rVV10 single point with independent-particle optics (12 atoms, 120 k-points, 137 bands, k·p interpolation between the k-points, spin-polarised): 57 s on 16 vCPUs (AMD EPYC).", "r²SCAN+U+rVV10 single point with independent-particle optics (12 atoms, 120 k-points, 1 k-point for the optics, 31 empty bands, spin-polarised): 7.1 min on 16 vCPUs (Intel Xeon).", "Together these used 2.4 vCPU-hours."]}}